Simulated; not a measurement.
{"formula": "Ta4FeRu3", "space_group": "I4/mmm", "property": "electric field gradients and quadrupole couplings", "method": {"name": "r²SCAN", "program": "dft", "known_error": "In our tests on 74 crystals, none a known magnet or with a U, 83 quadrupole couplings lay typically 10% from the measured ones, but small ones can be far off, and in four salts with nearly degenerate d orbitals Fe's Mössbauer splittings were mostly 1.6 to 3 times too large."}, "notes": ["The gradients are for atoms at rest. Vzz is the tensor's principal value of largest size. A coupling is the size of eQVzz/h, for the isotope's tabulated quadrupole moment Q (Stone, IAEA, INDC(NDS)-0833, 2021). A site's number counts its element's sites in the structure's order.", "Spin–orbit coupling is left out, which can move the gradients at and beside Ta. In our tests it moved some heavy elements' by next to nothing, and Bi's in Bi₂Se₃ by over half.", "The gradients are those of the magnetic state, whose order, uneven filling of the orbitals or slight distortion can give a site a gradient or an asymmetry that the structure's symmetry forbids. Where it makes a site's atoms differ, the largest is given. An NQR line leaves out the hyperfine field of that order, which would split it.", "The remaining notes are on the crystal's structure and ground state.", "r²SCAN puts the magnetic metals Cr, Fe and Co too low in energy beside many of their compounds, so one that has been made can seem unstable, most of all where that element is among its competing phases.", "A non-collinear magnetic order, of which none was calculated, may be lower.", "r²SCAN can give a metal moments that are too large, or that the real one lacks, and can choose the wrong order."], "caution": "Some of these results are doubtful; see the notes after them.", "values": {"sites": {"Ta": {"Vzz_1e21_V_per_m2": -3.26, "asymmetry": 0.92, "isotope": "181Ta", "quadrupole_coupling_size_MHz": 250, "highest_NQR_line_MHz": 48.8}, "Fe": {"Vzz_1e21_V_per_m2": 0.97, "asymmetry": 0.0}, "Ru1": {"Vzz_1e21_V_per_m2": 6.94, "asymmetry": 0.0, "Vzz_axis": "along c", "isotope": "101Ru", "quadrupole_coupling_size_MHz": 77.2, "highest_NQR_line_MHz": 23.2}, "Ru2": {"Vzz_1e21_V_per_m2": -1.44, "asymmetry": 0.0, "Vzz_axis": "along c", "isotope": "101Ru", "quadrupole_coupling_size_MHz": 16.1, "highest_NQR_line_MHz": 4.82}}}, "structure": {"cell": {"a": 4.421, "c": 12.651}, "sites": [["Ta", "8g", 0, 0.5, 0.1216], ["Fe", "2a", 0, 0, 0], ["Ru", "2b", 0, 0, 0.5], ["Ru", "4e", 0, 0, 0.2514]], "relaxed_in": "r²SCAN", "starting_structure": "a calculated one from the Alexandria database"}, "ground_state": {"method": "r²SCAN", "program": "dft", "energy_above_hull_meV_per_atom": 44, "magnetic_order": "ferromagnetic", "kind_of_order_is_decided_in_this_method": false}, "notes_on_the_results": {"notes": ["By Löwdin's projections, Ru1's d orbitals hold 7.28 electrons, and dxy + dx²−y² − (dxz + dyz)/2 − dz² is +0.03, with z along the axis of Vzz; Ru2's d orbitals hold 7.34 electrons, and dxy + dx²−y² − (dxz + dyz)/2 − dz² is +0.02, with z along the axis of Vzz. These counts move charge from anions to cations, so they compare only between sites with like neighbours, and to about 0.03 electron. A positive imbalance makes Vzz more positive, but uneven p orbitals, which aren't counted, often outweigh it.", "At Ta and Fe, a coarser mesh of k-points may change the gradient by up to a quarter, or by 0.04 × 10²¹ V/m² where it is small.", "Where the asymmetry is near 1, Vzz's sign and axis say little.", "The remaining notes are on the crystal's structure and ground state.", "The magnetic order is undecided, since the lowest states are too close to rank with confidence."]}, "run_times": {"this_property": ["r²SCAN single point with electric field gradients, 2 runs (8 atoms, spin-polarised): 33 s (1,600 k-points) and 59 s (3,200 k-points) on 16 vCPUs (AMD EPYC).", "r²SCAN single point (8 atoms, 1,024 k-points, spin-polarised): 34 s on 16 vCPUs (AMD EPYC).", "Together these used 34 vCPU-minutes."]}}